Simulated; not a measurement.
{"formula": "Cs2Pa3OsO12", "space_group": "R-3m", "property": "relaxed structure and formation energy", "method": {"name": "r²SCAN", "program": "dft", "known_error": "On compounds of Pa to Cm in our tests, with or without rVV10, it missed over 50 measured formation enthalpies by 0.07 to 0.08 eV per atom and 147 volumes by 2.2% on average. Its competing phases and elements may have used any of our builds. Put on one zero, their energies agreed within 0.13 meV per atom in nine of ten, but about one magnetic run in fifty ended in another state."}, "notes": ["The values with spin–orbit coupling rest on a further run, with no atom moved and the spins started along c. All the others leave it out. With Pa to Cm we haven't tested the coupling's effect on the formation energy against measurement, and it can differ much between functionals and between programs.", "The hull is built from a list of measured and predicted phases of these elements, in the same method. Most of those were relaxed by a learned potential and then loosely by DFT, which in a few left the potential's cell as it was.", "In our tests the cohesive energies of 22 transition metals missed by 0.4 eV per atom on average, and a compound carries its elements' errors in proportion.", "In our tests the cohesive energies of Th to Cm missed by up to 1 eV per atom.", "The states at the Fermi level are averaged over about 0.1 eV.", "A label such as O1 counts that element's sites, in the structure's order.", "The formation energy is relative to bcc Cs, tetragonal Pa, hcp Os and O₂ molecules.", "Our list of phases has no other structure of this formula, so none was compared.", "Few compounds of Pa have been made, so a missing competing phase is likelier than usual.", "Protactinium has no stable isotope, so this crystal is radioactive.", "Without a U, r²SCAN can turn an insulating oxide or halide with moments into a metal.", "The magnetic orders were compared without spin–orbit coupling, which is strong on Os, and can change which is lowest.", "r²SCAN can give a metal moments that are too large, or that the real one lacks, and can choose the wrong order."], "caution": "Some of these results are doubtful; see the notes after them.", "values": {"formation_energy_eV_per_atom": -2.836, "energy_above_hull_meV_per_atom": 50, "cohesive_energy_eV_per_atom": 6.32, "band_gap_eV": 0.0, "states_at_fermi_level_per_eV_per_atom": 0.14, "unenhanced_sommerfeld_coefficient_mJ_per_K2_per_mol_of_atoms": 0.32, "density_g_per_cm3": 6.41, "volume_Å3_per_atom": 19.31, "magnetic_order": "ferromagnetic", "kind_of_order_is_decided_in_this_method": false, "net_moment_μB_per_formula_unit": 1.0, "formation_energy_with_spin_orbit_eV_per_atom": -2.857, "band_gap_with_spin_orbit_eV": 0.0, "states_at_fermi_level_with_spin_orbit_per_eV_per_atom": 0.27, "dimensions_of_bonding": 3, "is_polar": false, "nearest_neighbours_Å": {"Os–O": 1.87, "Pa–O": 2.14, "Cs–O": 3.37}, "neighbours": {"Cs": "18 O at 3.37 to 4.06 Å", "Pa": "6 O (4 at 2.14 and 2 at 2.23 Å) [PaO₆ octahedron]", "Os": "6 O at 1.87 Å [OsO₆ octahedron]", "O1": "1 Os at 1.87 Å, 1 Pa at 2.23 Å and 1 Cs at 3.60 Å", "O2": "2 Pa at 2.14 Å (137° apart) and 3 Cs (1 at 3.37, 1 at 3.92 and 1 at 4.00 Å)"}, "shortest_distances_of_other_pairs_Å": {"Pa–Os": 3.91, "Pa–Pa": 3.99}, "lowest_mixture_of_other_formulas": [{"formula": "Pa2O5", "space_group": "R-3m", "share_of_atoms": 0.467, "formation_energy_eV_per_atom": -3.848, "structure_is_from": "our own calculations"}, {"formula": "Cs2OsO5", "space_group": "P6_3/m", "share_of_atoms": 0.267, "formation_energy_eV_per_atom": -1.513, "structure_is_by_analogy": true}, {"formula": "CsPaO3", "space_group": "Fd-3m", "share_of_atoms": 0.167, "formation_energy_eV_per_atom": -3.303, "structure_is_from": "our own calculations"}, {"formula": "CsOs2O6", "space_group": "Fd-3m", "share_of_atoms": 0.1, "formation_energy_eV_per_atom": -1.361, "structure_is_from": "the Materials Project"}], "energy_above_that_mixture_meV_per_atom": 50}, "structure": {"cell": {"a": 7.975, "c": 18.932}, "sites": [["Cs", "6c", 0, 0, 0.3778], ["Pa", "9d", 0.5, 0, 0.5], ["Os", "3a", 0, 0, 0], ["O", "18h", 0.1119, 0.8881, 0.9443], ["O", "18h", 0.1277, 0.8723, 0.193]], "relaxed_in": "r²SCAN", "before_relaxation": {"source": "a calculated one from the Alexandria database", "space_group": "R-3m", "cell": {"a": 8.031, "c": 19.114}, "sites": [["Cs", "6c", 0, 0, 0.3789], ["Pa", "9d", 0.5, 0, 0.5], ["Os", "3a", 0, 0, 0], ["O", "18h", 0.1122, 0.8878, 0.9435], ["O", "18h", 0.1275, 0.8725, 0.1926]]}}, "notes_on_the_results": {"notes": ["DFT reaches this structure both by itself and after a learned potential has taken the relaxation's first steps. No distortion of lower symmetry was looked for, except any that an order of spins or orbitals brings, so the crystal may be unstable against one.", "Through its 6 O, Pa shares corners with 4 Pa (Pa–O–Pa 137°) and 2 Os. Through its 6 O, Os shares corners with 6 Pa. That count leaves out Cs.", "The magnetic order is undecided, since the lowest states are too close to rank with confidence. The spins lie 7.8 Å or more apart and hardly couple, so they would be paramagnetic at all but the lowest temperatures.", "A distortion to a lower symmetry strains the crystal by up to 0.2% and shifts atoms by up to 0.09 Å, which is averaged out in the structure that is given. Before that averaging, Os has 6 O (4 at 1.86 and 2 at 1.89 Å).", "Any gap is under 0.05 eV. Its Fermi level lies about 0.3 eV above a gap of about 0.9 eV, with 1 electron between them for every 18 atoms."]}, "run_times": {"relaxation_and_ground_state": ["The learned potential PET-MAD, first guess at the structure, which DFT may not use (18 atoms): 13 s on 4 vCPUs (AMD EPYC).", "r²SCAN single point, 5 runs (18 atoms): from 7 s (4×4×4 k-mesh, light settings) to 16 s (50 k-points, spin-polarised, light settings) on 4 vCPUs, summing to 63 s.", "r²SCAN single point, 17 runs (spin-polarised): from 5 s (18 atoms, 60 k-points, light settings) to 37 s (36 atoms, 30 k-points, light settings) on 16 vCPUs, summing to 5.3 min.", "r²SCAN relaxation, 4 runs (18 atoms, spin-polarised): from 15 s (5×5×5 k-mesh, 8 steps) to 2.3 min (5×5×5 k-mesh, 15 steps) on 16 vCPUs, summing to 3.4 min.", "r²SCAN single point with band energies, 2 runs (18 atoms, 294 k-points, spin-polarised): 34 s (bands at 43 k-points) and 73 s (bands at 174 k-points) on 16 vCPUs.", "r²SCAN single point with density of states (18 atoms, 60 k-points, 480-point k-mesh for the density of states, spin-polarised): 72 s on 16 vCPUs (Intel Xeon).", "r²SCAN+SOC single point with density of states (18 atoms, 60 k-points, 480-point k-mesh for the density of states): 4.2 min on 16 vCPUs (AMD EPYC).", "Together these used 4.3 vCPU-hours."]}}